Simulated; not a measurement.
{"formula": "BaCaAg17", "space_group": "R3m", "property": "relaxed structure and formation energy", "method": {"name": "r²SCAN", "program": "dft", "known_error": "On alloys and other crystals with few anions or none in our tests, it missed measured formation enthalpies by 0.05 eV per atom and volumes by 1.5% on average. Its competing phases and elements may have used any of our builds. Put on one zero, their energies agreed within 0.13 meV per atom in nine of ten, but about one magnetic run in fifty ended in another state."}, "notes": ["A learned potential took the relaxation's first steps, and DFT finished it. No distortion of lower symmetry was looked for, except any that an order of spins or orbitals brings, so the crystal may be unstable against one.", "The hull is built from a list of measured and predicted phases of these elements, in the same method. Most of those were relaxed by a learned potential and then loosely by DFT, which in a few left the potential's cell as it was.", "In our tests the cohesive energies of 22 transition metals missed by 0.4 eV per atom on average, and a compound carries its elements' errors in proportion.", "The states at the Fermi level are averaged over about 0.1 eV.", "A label such as Ag1 counts that element's sites, in the structure's order.", "The formation energy is relative to bcc Ba, fcc Ca and fcc Ag.", "Our list of phases has no other structure of this formula, so none was compared."], "structure": {"cell": {"a": 9.663, "c": 14.147}, "sites": [["Ba", "3a", 0, 0, 0.0005], ["Ca", "3a", 0, 0, 0.3201], ["Ag", "3a", 0, 0, 0.5561], ["Ag", "3a", 0, 0, 0.7523], ["Ag", "9b", 0.1675, 0.8325, 0.4923], ["Ag", "9b", 0.1695, 0.8305, 0.1455], ["Ag", "9b", 0.169, 0.831, 0.8392], ["Ag", "18c", 0.0371, 0.3672, 0.3252]], "relaxed_in": "r²SCAN", "before_relaxation": {"source": "a calculated one from the Alexandria database", "space_group": "R3m", "cell": {"a": 9.741, "c": 14.391}, "sites": [["Ba", "3a", 0, 0, 0], ["Ca", "3a", 0, 0, 0.3224], ["Ag", "3a", 0, 0, 0.5572], ["Ag", "3a", 0, 0, 0.7525], ["Ag", "9b", 0.1677, 0.8323, 0.4923], ["Ag", "9b", 0.1696, 0.8304, 0.1452], ["Ag", "9b", 0.1696, 0.8304, 0.8392], ["Ag", "18c", 0.0367, 0.3667, 0.3251]]}}, "values": {"formation_energy_eV_per_atom": -0.094, "energy_above_hull_meV_per_atom": 13, "cohesive_energy_eV_per_atom": 2.88, "band_gap_eV": 0.0, "states_at_fermi_level_per_eV_per_atom": 0.25, "unenhanced_sommerfeld_coefficient_mJ_per_K2_per_mol_of_atoms": 0.59, "density_g_per_cm3": 8.76, "volume_Å3_per_atom": 20.07, "magnetic_order": "none", "dimensions_of_bonding": 3, "is_polar": true, "nearest_neighbours_Å": {"Ag–Ag": 2.77, "Ca–Ag": 3.34, "Ba–Ag": 3.43}, "neighbours": {"Ba": "19 Ag at 3.43 to 3.72 Å", "Ca": "19 Ag at 3.34 to 3.76 Å", "Ag1": "13 Ag at 2.78 to 3.22 Å and 1 Ca at 3.34 Å", "Ag2": "13 Ag at 2.78 to 3.17 Å and 1 Ba at 3.51 Å", "Ag3": "10 Ag at 2.77 to 2.96 Å, 1 Ca at 3.71 Å and 1 Ba at 3.72 Å [icosahedron]", "Ag4": "9 Ag at 2.78 to 2.95 Å, 1 Ba at 3.50 Å and 2 Ca at 3.54 and 3.76 Å [distorted icosahedron]", "Ag5": "9 Ag at 2.81 to 3.08 Å, 1 Ca at 3.45 Å and 2 Ba at 3.63 and 3.67 Å [distorted icosahedron]", "Ag6": "10 Ag at 2.77 to 3.22 Å, 1 Ca at 3.38 Å and 1 Ba at 3.43 Å"}, "lowest_mixture_of_other_formulas": [{"formula": "BaAg13", "space_group": "Fm-3c", "share_of_atoms": 0.737, "formation_energy_eV_per_atom": -0.075, "structure_is_by_analogy": true}, {"formula": "Ca2Ag7", "space_group": "Cmcm", "share_of_atoms": 0.237, "formation_energy_eV_per_atom": -0.218, "structure_is_from": "the Materials Project"}, {"formula": "Ag", "share_of_atoms": 0.026}], "energy_above_that_mixture_meV_per_atom": 13}, "notes_on_the_results": {"notes": ["The relaxed crystal is itself among the listed phases, one from Alexandria.", "No lower state came from starting with parallel spins."]}, "run_times": {"relaxation_and_ground_state": ["The learned potential PET-MAD, first guess at the structure, which DFT may not use (19 atoms): 13 s on 4 vCPUs (AMD EPYC).", "r²SCAN single point, 2 runs (19 atoms): 46 s (108 k-points, light settings) and 63 s (32 k-points, spin-polarised) on 4 vCPUs (Intel Xeon).", "r²SCAN single point, 3 runs (19 atoms): from 9 s (108 k-points, spin-polarised, light settings) to 38 s (256 k-points) on 16 vCPUs, summing to 80 s.", "r²SCAN relaxation, 2 runs (19 atoms, 4 steps): 10 s (108 k-points) and 45 s (256 k-points) on 16 vCPUs.", "r²SCAN single point with band energies (19 atoms, 112 k-points, bands at 101 k-points): 64 s on 16 vCPUs (Intel Xeon).", "Together these used 61 vCPU-minutes."]}}